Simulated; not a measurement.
{"formula": "Zr4BiAsP2", "space_group": "P-6m2", "property": "electric field gradients and quadrupole couplings", "method": {"name": "r²SCAN", "program": "dft", "known_error": "In our tests on 74 crystals, 83 quadrupole couplings of various elements lay typically 10% from the measured ones, and within 25% four times in five, though small ones can be far off."}, "notes": ["The gradients are for atoms at rest. Vzz is the tensor's principal value of largest size. A coupling is the size of eQVzz/h, for the isotope's tabulated quadrupole moment Q (Stone, IAEA, INDC(NDS)-0833, 2021, and for Bi arXiv:2503.19488). A site's number counts its element's sites in the structure's order. The gradients are calculated with harder PAW data than usual, which can change the gradients at elements other than Bi by about a tenth.", "Spin–orbit coupling is left out, which can move the gradients at and beside Bi. In our tests it moved some heavy elements' by next to nothing, and Bi's in Bi₂Se₃ by over half.", "At Zr1, Zr2, As and P, a coarser mesh of k-points may change the gradient by up to a quarter, or by 0.04 × 10²¹ V/m² where it is small."], "values": {"sites": {"Zr1": {"Vzz_1e21_V_per_m2": -3.24, "asymmetry": 0.0, "isotope": "91Zr", "quadrupole_coupling_size_MHz": 13.8, "highest_NQR_line_MHz": 4.14}, "Zr2": {"Vzz_1e21_V_per_m2": -0.76, "asymmetry": 0.0, "isotope": "91Zr", "quadrupole_coupling_size_MHz": 3.24, "highest_NQR_line_MHz": 0.973}, "Bi": {"Vzz_1e21_V_per_m2": -15.2, "asymmetry": 0.0, "Vzz_axis": "along c", "isotope": "209Bi", "quadrupole_coupling_size_MHz": 155, "highest_NQR_line_MHz": 25.9}, "As": {"Vzz_1e21_V_per_m2": -1.74, "asymmetry": 0.0, "isotope": "75As", "quadrupole_coupling_size_MHz": 13.0, "highest_NQR_line_MHz": 6.52}, "P": {"Vzz_1e21_V_per_m2": 0.56, "asymmetry": 0.0}}}, "structure": {"cell": {"a": 3.805, "c": 13.21}, "sites": [["Zr", "2g", 0, 0, 0.3678], ["Zr", "2h", "1/3", "2/3", 0.1576], ["Bi", "1a", 0, 0, 0], ["As", "1d", "1/3", "2/3", 0.5], ["P", "2i", "2/3", "1/3", 0.2609]], "relaxed_in": "r²SCAN", "starting_structure": "a calculated one from the Open Quantum Materials Database"}, "ground_state": {"method": "r²SCAN", "program": "dft", "energy_above_hull_meV_per_atom": 5, "magnetic_order": "none"}, "notes_on_the_results": {"notes": ["By Löwdin's projections, Bi's p orbital along the axis of Vzz holds 1.28 electrons, and the two across it 1.19 each on average. These counts move charge from anions to cations, so they compare only between sites with like neighbours, and to about 0.03 electron. In our tests an imbalance of under 0.2 electron followed the gradient poorly."]}, "run_times": {"this_property": ["r²SCAN single point with electric field gradients (8 atoms, 3,388 k-points, 800 eV cutoff): 32 s on 16 vCPUs (AMD EPYC).", "r²SCAN single point with electric field gradients (8 atoms, 1,445 k-points, 800 eV cutoff): 58 s on 4 vCPUs (AMD EPYC).", "r²SCAN single point (8 atoms, 676 k-points): 26 s on 4 vCPUs (AMD EPYC).", "Together these used 14 vCPU-minutes."]}}